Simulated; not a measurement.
{"formula": "NbMn2B4", "space_group": "Immm", "property": "orbital make-up of the electronic states", "method": {"name": "r²SCAN, with Löwdin's projections of the states", "program": "our DFT code", "known_error": "In our tests on 61 crystals, our DFT code and VASP agreed within 0.05 eV on a centre and 1 point on a share nine times in ten, but another choice of orbitals often changes a share by 10 to 60% of itself, and typically moves a centre by 0.1 eV, or by 0.3 for an early metal's d and 0.7 for a metal's p."}, "notes": ["Our DFT code projects the states on free atoms' orbitals, made orthogonal by Löwdin's method, and our own script averages over energy, so counts and shares are approximate.", "A shell's centre is the mean energy of the middle 80% of its filled states, over all its element's atoms, and its marks are the means around their 10% and 90% points. Its count includes its share of the bonds, so a formally empty shell has one too.", "Energies are from the Fermi level, and states are counted down to −12 eV, or −17 for Nb 4d and B 2p. A shell may have gaps between its marks, so its centre is a mean and needn't be a level. Weight in a distant band can pull a mark far out, and the centre too.", "Densities of states are of both spins, and are converged to about 5%, except beside narrow peaks and in dips. Those at the Fermi level are averaged over about 0.1 eV, so beside a steep edge they take in its tail.", "The rest of the states lies in shells that aren't named, such as most elements' outer s, or in no orbital, as between the atoms. Most metals' empty p shells aren't projected on, so their neighbours' counts and shares take in part of that weight.", "The remaining notes are on the crystal's structure and ground state.", "r²SCAN can give a metal moments that are too large, or that the real one lacks, and can choose the wrong order."], "values": {"filled_shells": {"Nb 4d": {"electrons_per_atom": 4.1, "centre_eV": -4.51, "lower_mark_eV": -10.1, "upper_mark_eV": -1.1}, "Mn 3d": {"electrons_per_atom": 5.7, "centre_eV": -2.74, "lower_mark_eV": -5.4, "upper_mark_eV": -0.9}, "B 2p": {"electrons_per_atom": 2.6, "centre_eV": -5.42, "lower_mark_eV": -9.9, "upper_mark_eV": -2.5}}, "states_at_the_fermi_level_per_eV_per_atom": 0.25, "mean_states_per_eV_per_atom_in_ranges_from_the_fermi_level": {"−1.5 to 0 eV": 0.37, "−0.3 to 0 eV": 0.22, "0 to 0.3 eV": 0.26, "0 to 1.5 eV": 0.39}, "shares_at_the_fermi_level_percent": {"Mn 3d": 60, "Nb 4d": 22, "B 2p": 15, "the rest": 3}, "states_at_the_fermi_level_per_eV_per_atom_of_its_element": {"Nb 4d": 0.4, "Mn 3d": 0.53, "B 2p": 0.066}}, "structure": {"cell": {"a": 3.027, "b": 3.166, "c": 12.95}, "sites": [["Nb", "2a", 0, 0, 0], ["Mn", "4j", 0.5, 0, 0.1877], ["B", "4i", 0, 0, 0.4285], ["B", "4j", 0.5, 0, 0.3548]], "relaxed_in": "r²SCAN", "starting_structure": "a calculated one, made by putting other elements into a structure from the Materials Project or the Crystallography Open Database and relaxing it with the learned potential PET-OMat"}, "ground_state": {"method": "r²SCAN", "program": "our DFT code", "energy_above_hull_meV_per_atom": 0, "magnetic_order": "ferromagnetic"}, "notes_on_the_results": {"notes": ["Within 1.5 eV of the Fermi level the density of states, per eV and atom and averaged over about 0.1 eV, is highest (0.67) at −1.45 eV. It stays above half of that from −2.23 to −0.88 eV, which reaches beyond those 1.5 eV. Within 1.5 eV of the Fermi level it is lowest (0.20) at −0.25 eV."]}, "run_times": {"this_property": ["Our DFT code, r²SCAN single point with density of states (7 atoms, 12×12×12 k-mesh, 22×22×22 k-mesh for the density of states, spin-polarised): 44 s on 16 vCPUs (AMD EPYC)."]}}